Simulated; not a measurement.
{"material": "amorphous SiO₂/largely crystalline HfO₂ with an oxide layer of 75% Lu and 25% Be", "family": "dipole layers between amorphous silica and largely crystalline hafnia", "design": {"dopant": "Lu", "codopant": "Be", "share": 25}, "added_cations_1e14_per_cm2": {"Be": 1.81, "Lu": 5.44}, "method": "Learned potentials made this structure. NEP89 quenched the two films, and PET-MAD relaxed them, and then, with every mass set to 25 u, melted the middle of the stack at 5000 K, held it at 3200 K for 4.5 ps, cooled it to 1400 K in 9 ps and then to 100 K, and relaxed it. r²SCAN at 500 eV (PAW, Γ point, dipole correction) then relaxed it for up to 12 steps, towards 0.12 eV/Å. Atoms tagged 0 stayed where the potentials put them, and those tagged 2 moved as one body. The undoped stacks' and crystalline oxides' values were calculated beforehand in the DFT code, with the same PAW files. A threshold shift is the vacuum step of a blank, which is the same stack with a layer of HfO₂, less this stack's.", "check_against_measurements": "This method missed its check: for six elements, differences between mean shifts were 0.32 V off, where 0.25 was allowed and predicting no change gives 0.44. That supports a large change's direction, and not its size. The other quantities are unchecked. No measured shift was compared for Be. No measured shift was compared for Lu.", "limits": "There is no silicon channel, gate metal or fixed charge, and the layer was put at the interface by hand. The potentials have no explicit long-range electrostatics. PET-MAD's energies favour large dipoles more than r²SCAN's do, so it probably exaggerates differences between layers. The slab's free faces can set its gap. The melt's height is fixed by an assumed volume for each oxide, which the added thickness mostly repeats.", "note": "This is one small glass. Its step scatters from glass to glass by 0.6 to 1.2 V, depending on the layer, so only the mean of many is a prediction. A state's shares are as the DFT code divides it among the atoms, and another division would give other shares.", "zero_of_the_shifts": "The blank only adds HfO₂ to HfO₂, which should shift nothing, yet its vacuum step lies 0.26 ± 0.05 V from that of the stack with no layer, for an unknown cause. So the zero of these shifts is unsure by about that much, and those from the blank were mostly more negative than the measured ones. This layer's mean shift is negative from the blank and positive from the stack with no layer, so the calculation doesn't show which way it moves a threshold.", "threshold_shift_of_all_cells_V": {"mean": -0.246, "standard_error": 0.077, "cells": 128, "mean_from_the_stack_with_no_layer": 0.019}, "r2SCAN": {"vacuum_step_hafnia_less_silica_eV": -0.833, "slab_gap_eV": 3.995, "highest_filled_state_shares": {"O": 0.92, "Si": 0.0, "Hf": 0.04, "Be": 0.01, "Lu": 0.02}, "lowest_empty_state_shares": {"O": 0.46, "Si": 0.0, "Hf": 0.53, "Be": 0.0, "Lu": 0.01}, "threshold_shift_V": -0.692, "largest_force_left_eV_per_angstrom": 0.108, "dopants": {"Be": {"effective_coordination_number": 3.84, "oxygen_bond_angstrom": 1.642, "share_of_its_oxygens_on_Si": 0.25, "share_of_its_oxygens_on_Hf": 0.75}, "Lu": {"effective_coordination_number": 5.34, "oxygen_bond_angstrom": 2.189, "share_of_its_oxygens_on_Si": 0.5, "share_of_its_oxygens_on_Hf": 0.67}}, "Si_O_Si_bridges": 41, "oxygens_on_one_Si": 14, "O_O_bonds": 0}, "structure_from_the_learned_potentials": {"cell_angstrom": [10.5, 10.5, 29.0], "elements": "O Si Si O O O Si O O O O Si O Si Si O Si Si O O O Si Si O O O O O O O O O Si O O O Si Si O O O Si O O O O Si O Si O Si O O O O Si O O Si Si O O Si Si O O Si O Si O O O Hf O O Hf O O Hf O O O Hf Hf Hf O O Hf O O Hf O O Hf O O O Hf O O O O O O Hf Hf O O O O O O O O O O O Hf Hf O O O O O O Hf Hf O O Hf O O Hf Hf Hf O O O O Hf O Hf Hf Hf O O O O Be O O Be Lu O O Lu O O Lu O Lu Lu Lu", "tags": "1101111001111010111110111011011110010100000000110000011001111100100100001221221122211221221112221111111221112112122212211121221222112222211112211111111111111111111", "positions_angstrom": [[1.488, 2.55, 9.878], [1.726, 7.949, 9.578], [0.545, 3.571, 9.051], [5.459, 2.079, 10.533], [10.161, 4.305, 10.194], [0.738, 2.055, 12.61], [5.752, 4.868, 13.849], [4.433, 6.752, 5.464], [5.133, 9.379, 5.96], [3.939, 0.913, 15.645], [4.867, 5.492, 9.712], [8.714, 4.917, 10.552], [8.895, 5.787, 14.623], [8.955, 9.348, 7.1], [3.473, 9.806, 11.32], [5.259, 4.156, 5.52], [9.991, 8.33, 11.75], [5.515, 8.347, 16.609], [9.397, 10.386, 14.364], [5.547, 3.938, 12.533], [6.845, 1.604, 12.845], [8.358, 6.497, 8.354], [0.276, 9.592, 14.446], [6.632, 6.201, 13.256], [6.596, 4.202, 15.057], [4.256, 7.725, 7.901], [8.752, 6.427, 9.914], [8.638, 4.899, 12.152], [6.817, 6.023, 8.278], [0.773, 5.81, 15.927], [4.06, 3.885, 19.336], [4.173, 8.317, 15.635], [5.798, 0.646, 9.719], [9.848, 2.943, 8.076], [9.446, 10.3, 8.314], [5.935, 9.936, 16.826], [4.066, 5.213, 5.898], [1.106, 1.554, 11.132], [5.896, 3.523, 7.93], [5.955, 1.586, 6.004], [10.474, 4.151, 5.787], [6.244, 3.152, 6.384], [1.408, 8.662, 8.137], [2.59, 8.597, 5.896], [10.284, 9.016, 6.175], [8.441, 7.936, 7.674], [5.545, 2.336, 12.172], [10.017, 1.094, 10.646], [6.064, 0.06, 6.618], [7.864, 3.404, 6.198], [1.165, 8.214, 6.604], [2.559, 4.74, 5.45], [1.379, 4.453, 7.953], [7.436, 0.555, 9.836], [2.36, 0.533, 11.265], [1.242, 4.994, 6.402], [0.971, 6.608, 6.433], [2.422, 6.494, 9.378], [8.294, 6.106, 13.182], [8.986, 0.074, 9.848], [4.948, 10.156, 10.669], [7.345, 4.214, 9.996], [9.262, 3.897, 6.862], [3.867, 6.323, 8.691], [0.484, 7.753, 10.596], [5.434, 0.229, 8.118], [4.122, 8.143, 6.303], [9.029, 9.373, 10.941], [6.134, 4.733, 8.991], [9.126, 5.378, 7.504], [7.634, 10.082, 6.461], [3.843, 5.244, 7.497], [5.711, 0.787, 14.654], [5.595, 7.737, 21.733], [5.593, 10.46, 21.54], [3.426, 2.294, 18.025], [9.094, 7.736, 21.732], [7.346, 5.251, 23.494], [10.336, 4.169, 15.01], [7.144, 1.657, 15.818], [9.097, 10.46, 21.54], [0.344, 2.81, 23.544], [9.094, 3.958, 23.121], [8.958, 5.612, 19.385], [10.42, 2.541, 17.909], [3.843, 5.251, 23.495], [9.092, 2.486, 21.732], [0.714, 7.26, 17.459], [3.843, 8.059, 23.547], [7.344, 2.809, 23.55], [9.404, 10.247, 19.447], [5.093, 7.703, 18.032], [1.77, 4.207, 14.2], [9.096, 9.207, 23.123], [0.345, 8.059, 23.546], [0.345, 0.002, 23.497], [9.239, 6.611, 17.651], [2.367, 5.1, 19.422], [1.721, 3.333, 18.533], [6.232, 9.587, 14.02], [7.126, 4.753, 18.551], [7.422, 6.895, 20.013], [2.466, 5.97, 17.595], [0.343, 5.252, 23.495], [2.095, 3.957, 23.121], [2.78, 5.178, 15.647], [3.656, 6.572, 19.92], [0.428, 8.874, 12.951], [7.344, 10.5, 23.497], [7.479, 9.798, 19.009], [0.694, 2.628, 16.006], [9.096, 5.211, 21.537], [8.918, 3.005, 14.143], [2.095, 10.46, 21.54], [5.595, 5.211, 21.539], [5.595, 2.486, 21.734], [7.211, 1.829, 19.823], [5.595, 3.958, 23.122], [7.344, 6.622, 22.021], [2.875, 8.816, 10.215], [8.9, 3.751, 16.518], [0.509, 6.236, 19.631], [2.095, 2.485, 21.732], [0.618, 8.625, 15.778], [3.844, 2.81, 23.548], [3.844, 1.371, 22.023], [6.02, 3.496, 19.576], [7.345, 8.059, 23.549], [2.093, 5.211, 21.538], [2.095, 9.207, 23.122], [0.361, 1.115, 19.833], [3.54, 1.241, 19.824], [0.343, 6.621, 22.02], [5.595, 9.207, 23.123], [0.343, 1.371, 22.022], [2.094, 7.737, 21.73], [3.844, 0.001, 23.498], [2.154, 0.692, 17.701], [3.889, 9.088, 19.795], [2.236, 10.123, 19.438], [0.226, 8.952, 18.975], [7.343, 1.371, 22.023], [3.844, 6.622, 22.021], [7.018, 0.928, 17.781], [5.519, 2.298, 17.985], [4.375, 1.739, 13.169], [9.089, 0.962, 17.822], [4.402, 5.652, 14.368], [3.64, 7.797, 18.832], [1.547, 0.113, 14.559], [3.698, 9.035, 12.693], [7.875, 3.026, 15.38], [2.414, 2.091, 14.458], [3.388, 3.456, 16.239], [6.547, 7.37, 15.867], [7.627, 5.636, 16.507], [9.614, 3.798, 19.125], [2.411, 8.47, 17.954], [2.648, 9.751, 16.157], [8.893, 7.411, 12.489], [5.971, 8.585, 19.766], [9.041, 1.358, 12.982], [5.122, 7.925, 13.747]]}, "structure_after_r2SCAN": {"cell_angstrom": [10.5, 10.5, 29.0], "elements": "O Si Si O O O Si O O O O Si O Si Si O Si Si O O O Si Si O O O O O O O O O Si O O O Si Si O O O Si O O O O Si O Si O Si O O O O Si O O Si Si O O Si Si O O Si O Si O O O Hf O O Hf O O Hf O O O Hf Hf Hf O O Hf O O Hf O O Hf O O O Hf O O O O O O Hf Hf O O O O O O O O O O O Hf Hf O O O O O O Hf Hf O O Hf O O Hf Hf Hf O O O O Hf O Hf Hf Hf O O O O Be O O Be Lu O O Lu O O Lu O Lu Lu Lu", "tags": "1101111001111010111110111011011110010100000000110000011001111100100100001221221122211221221112221111111221112112122212211121221222112222211112211111111111111111111", "positions_angstrom": [[1.54, 2.573, 9.818], [1.767, 7.972, 9.568], [0.545, 3.571, 9.051], [5.432, 2.191, 10.401], [10.172, 4.292, 10.199], [0.776, 2.156, 12.511], [5.794, 5.032, 13.664], [4.433, 6.752, 5.464], [5.133, 9.379, 5.96], [4.013, 1.144, 15.513], [4.87, 5.498, 9.71], [8.736, 4.939, 10.527], [8.938, 5.964, 14.513], [8.955, 9.348, 7.1], [3.477, 9.862, 11.257], [5.259, 4.156, 5.52], [10.031, 8.453, 11.687], [5.646, 8.552, 16.37], [9.449, 10.53, 14.268], [5.544, 4.1, 12.359], [6.871, 1.803, 12.685], [8.358, 6.497, 8.354], [0.347, 9.771, 14.324], [6.682, 6.341, 13.047], [6.65, 4.386, 14.866], [4.256, 7.725, 7.901], [8.784, 6.444, 9.895], [8.689, 4.993, 12.115], [6.817, 6.023, 8.278], [0.84, 5.989, 15.743], [4.208, 4.086, 19.055], [4.287, 8.521, 15.436], [5.798, 0.725, 9.685], [9.848, 2.943, 8.076], [9.446, 10.3, 8.314], [6.061, 10.142, 16.566], [4.066, 5.213, 5.898], [1.121, 1.594, 11.06], [5.896, 3.523, 7.93], [5.955, 1.586, 6.004], [10.474, 4.151, 5.787], [6.244, 3.152, 6.384], [1.408, 8.662, 8.137], [2.59, 8.597, 5.896], [10.284, 9.016, 6.175], [8.441, 7.936, 7.674], [5.55, 2.495, 12.031], [10.025, 1.185, 10.57], [6.064, 0.06, 6.618], [7.864, 3.404, 6.198], [1.165, 8.214, 6.604], [2.559, 4.74, 5.45], [1.379, 4.453, 7.953], [7.437, 0.656, 9.793], [2.331, 0.537, 11.156], [1.242, 4.994, 6.402], [0.971, 6.608, 6.433], [2.425, 6.498, 9.377], [8.332, 6.242, 13.078], [8.977, 0.157, 9.815], [4.961, 10.253, 10.658], [7.371, 4.223, 9.979], [9.262, 3.897, 6.862], [3.867, 6.323, 8.691], [0.507, 7.828, 10.557], [5.434, 0.229, 8.118], [4.122, 8.143, 6.303], [9.032, 9.462, 10.892], [6.134, 4.733, 8.991], [9.126, 5.378, 7.504], [7.634, 10.082, 6.461], [3.843, 5.244, 7.497], [5.767, 0.965, 14.49], [5.757, 7.948, 21.466], [5.756, 10.671, 21.272], [3.578, 2.474, 17.732], [9.256, 7.948, 21.464], [7.508, 5.462, 23.227], [10.398, 4.371, 14.836], [7.254, 1.834, 15.578], [9.259, 10.671, 21.273], [0.506, 3.021, 23.277], [9.257, 4.169, 22.854], [9.111, 5.803, 19.145], [10.583, 2.716, 17.72], [4.006, 5.462, 23.228], [9.255, 2.697, 21.464], [0.827, 7.445, 17.282], [4.006, 8.27, 23.279], [7.506, 3.02, 23.283], [9.546, 10.448, 19.192], [5.259, 7.894, 17.79], [1.806, 4.408, 13.966], [9.258, 9.418, 22.856], [0.507, 8.27, 23.279], [0.507, 0.213, 23.23], [9.34, 6.807, 17.42], [2.534, 5.289, 19.152], [1.888, 3.525, 18.277], [6.273, 9.799, 13.764], [7.27, 4.937, 18.374], [7.581, 7.118, 19.756], [2.602, 6.168, 17.341], [0.506, 5.463, 23.228], [2.257, 4.168, 22.854], [2.833, 5.389, 15.399], [3.816, 6.772, 19.658], [0.487, 9.031, 12.843], [7.506, 10.711, 23.23], [7.634, 9.992, 18.739], [0.793, 2.826, 15.8], [9.258, 5.422, 21.27], [8.998, 3.178, 13.976], [2.258, 10.671, 21.273], [5.757, 5.422, 21.271], [5.757, 2.697, 21.467], [7.37, 2.022, 19.572], [5.757, 4.169, 22.854], [7.506, 6.833, 21.754], [2.959, 8.821, 10.156], [8.963, 3.938, 16.332], [0.663, 6.443, 19.362], [2.257, 2.696, 21.465], [0.721, 8.806, 15.623], [4.007, 3.021, 23.28], [4.006, 1.582, 21.756], [6.14, 3.669, 19.341], [7.507, 8.27, 23.281], [2.256, 5.422, 21.271], [2.257, 9.418, 22.855], [0.512, 1.319, 19.575], [3.705, 1.445, 19.556], [0.506, 6.832, 21.753], [5.758, 9.418, 22.856], [0.505, 1.582, 21.754], [2.256, 7.948, 21.463], [4.007, 0.212, 23.231], [2.252, 0.893, 17.478], [4.053, 9.296, 19.549], [2.395, 10.324, 19.2], [0.351, 9.143, 18.739], [7.506, 1.582, 21.756], [4.006, 6.833, 21.753], [7.177, 1.128, 17.536], [5.674, 2.495, 17.732], [4.389, 1.89, 13.012], [9.232, 1.161, 17.577], [4.464, 5.849, 14.152], [3.79, 8.003, 18.601], [1.61, 0.299, 14.389], [3.676, 9.126, 12.642], [7.971, 3.217, 15.201], [2.448, 2.296, 14.281], [3.476, 3.684, 15.979], [6.654, 7.572, 15.595], [7.691, 5.824, 16.351], [9.79, 3.997, 18.902], [2.551, 8.656, 17.748], [2.753, 9.934, 15.958], [8.942, 7.538, 12.41], [6.131, 8.788, 19.513], [9.066, 1.499, 12.884], [5.229, 8.077, 13.566]]}, "run_times": ["melt and quench of 2 cells with the learned potential PET-MAD, 64 runs (163 atoms): 2,660 to 5,688 s each on 4 vCPUs (AMD EPYC, Intel Xeon).", "r²SCAN relaxation, 128 runs (163 atoms): 134 to 571 s each on 16 vCPUs (AMD EPYC, Intel Xeon).", "HSE06 single point, 4 runs (163 atoms): 427 to 854 s each on 16 vCPUs (AMD EPYC, Intel Xeon)."]}